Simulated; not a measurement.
{"molecule": "YCl3(thf)", "what": "How trichloro(tetrahydrofuran)yttrium ionises, takes up an electron and breaks into ions, in the gas", "formula": "C4H8Cl3OY", "ligands": {"thf": "tetrahydrofuran"}, "about": "Each species is calculated as one molecule in vacuum, in its lowest form found. Molecules are chosen to fill series, and some have never been made.", "series": ["The ions of MCl3(thf), in the gas", "The ions of YCl3L (L neutral), in the gas", "Ions by the loss of Cl from MCl3(thf), in the gas", "Ions by the loss of Cl from YCl3L (L neutral), in the gas", "Ions by the loss of thf from MCl3(thf), in the gas", "Ions by the loss of L from YCl3L (L neutral), in the gas"], "method": {"program": "PySCF 2.15.1, with density fitting. Our own code converges most of its orbitals, by direct minimisation, moves the atoms, and does some of its sums in a faster order.", "structures": "Relaxed in ωB97X-D3(BJ) and def2-TZVP (def2-SVP on C and H past 12 atoms), with core potentials beyond Kr, and with diffuse s and p functions for an anion. Differences of its forces gave the harmonic vibrations. Hirshfeld's charges and spins rest on spherical, spin-restricted Hartree–Fock atoms in their ground configurations, with fractional fillings.", "search": "A neutral's shapes, conformers and spins were searched with the learned potential OrbMol-v2, and then with DFT. Each ion was relaxed in its likely spins, first in def2-SVP, from the neutral's structure, from forms that the potential proposed and, with up to 8 atoms, from stretched and bent ones. It's the lowest form that any start reached, even if its bonds changed. Other isomers weren't searched for, and may lie lower. For YCl2(thf)⁻, a low form with other bonds that the search had passed over was then tried in ωB97M-V. Whatever its spin, such a further form is given only if, with the shared terms, it's over 0.05 eV below the first in ωB97M-V, and below it in another functional too.", "energies": "Differences of single points on those structures, with all electrons and scalar relativity (X2C), in x2c-TZVPPall with diffuse s, p and d functions (on H, x2c-TZVPall with a diffuse s). Each electronic state is the lowest found in ωB97X-D3(BJ), and the other methods start from it. Open shells are unrestricted, and so is a singlet where that was found to lower it. The main method is ωB97M-V, whose VV10 term is added after convergence, and B2GP-PLYP is a double hybrid. Each species has the spin that is lowest in ωB97M-V, unless all three other functionals put another lower. PBE0, and r²SCAN more so, tend to spread a hole or an extra electron too widely, which makes such ions too stable. An anion counts only if it holds its electron, in ωB97M-V and at its own structure, since the energy of one that doesn't depends on the basis.", "shared_terms": "Every method's value includes the same spin–orbit shift, from two-component X2C with Boettger's screening, in a split-valence basis, with 30% exact and 70% non-collinear Slater exchange, whose spin part is scaled where a transition metal's spin would otherwise change. In tests that scaling itself lowered a state by up to 0.14 eV (2% of an ionisation energy), and which states had it isn't recorded. The shift can also miss much of a degenerate level's lowering, which matters most in small radicals of heavy metals. Adiabatic values and thresholds are for 0 K, with the same unscaled zero-point energies. Vertical ones have none. An affinity is positive where the anion lies below the neutral.", "neutrals_whose_search_was_refined_in_PBE0-D3(BJ)_in_dft": ["YCl3(thf)", "YCl3", "THF"]}, "checks_against_measurements": ["On 24 measured vertical ionisation energies of transition metals' compounds (d⁰ and d¹⁰ halides and oxides, metallocenes and two carbonyls), ωB97M-V is off by a mean of 0.22 eV (2.3%), which passes the limit of 5% that was set beforehand, as do its trends. It had no case like this one, so this counts as unchecked.", "On 23 measured adiabatic ionisation energies of transition metals' compounds (small oxides, carbonyls, Cp compounds and three monofluorides), ωB97M-V is off by a mean of 0.22 eV (2.9%), which passes the limit of 5% that was set beforehand, as do its trends. It had no case like this one, so this counts as unchecked.", "On 36 measured adiabatic electron affinities of transition metals' compounds (mostly oxides and carbonyls, with only two halides), ωB97M-V is off by a mean of 0.20 eV (9.8%), which passes the limit of 12% that was set beforehand, as do its trends. It had no case like this one, so this counts as unchecked.", "On 14 measured vertical detachment energies (two thirds of them of metal halides' closed-shell anions), ωB97M-V is off by a mean of 0.13 eV (2.7%), but that is too few to judge. It gave no value for 1 more. Its mean signed error is -2.0%, and its largest is 0.22 eV. Its differences between related molecules are 17% off, and 5 of the 5 that are clearly not zero have the right sign. The other methods' mean errors are PBE0-D3(BJ) 11.1% on 14, r²SCAN-D4 15.0% on 14, B2GP-PLYP-D3(BJ) 5.4% on 14, CCSD(T) 1.2% on 14.", "On 16 measured thresholds of dissociative ionisation (of halomethanes, three hydrides and three carbonyls), ωB97M-V is off by a mean of 0.25 eV (2.1%), which passes the limit of 3% that was set beforehand, as do its trends. It had no case like this one, so this counts as unchecked.", "Vertical affinities and the other thresholds have no check of their own."], "check_of_the_search": "120 of these molecules, of up to 25 atoms, were drawn at random and calculated again from other starts, with twice the search. Of 63 main-group ones, 59 kept their ionisation energies and adiabatic affinity within 0.05 eV (about 0.5% of an ionisation energy), and in 1 a value changed by over 0.2 eV or only one search found the ion. Of 57 with a transition metal, 54 kept their ionisation energies and adiabatic affinity within 0.05 eV (about 0.5% of an ionisation energy), and in none a value changed by over 0.2 eV or only one search found the ion.", "check_in_a_second_code": "Psi4 1.11 repeated ωB97M-V's single points for 56 small molecules drawn at random, from its own first guess and with no search for the electronic state. Of 99 adiabatic ionisation energies and affinities, 88 agree within 0.02 eV (about 0.2% of an ionisation energy, or 1% of an affinity), and 9 differ by over 0.1 eV. In 8 of those Psi4's total energies are the higher, as they would be if it stopped in a higher state. The median difference is 0.3 meV. ", "doubts": ["Some of these results are doubtful; see the notes after them."], "ionisation": {"vertical_ionisation_energy": {"eV": {"ωB97M-V": 10.73, "PBE0-D3(BJ)": 10.11, "r²SCAN-D4": 9.74, "B2GP-PLYP-D3(BJ)": 10.58}, "agreement": "They agree on its sign, and span 0.99 eV (9% of ωB97M-V's).", "of_which_eV": {"spin–orbit": -0.01}}, "adiabatic_ionisation_energy": {"eV": {"ωB97M-V": 9.69, "PBE0-D3(BJ)": 9.49, "r²SCAN-D4": 9.45, "B2GP-PLYP-D3(BJ)": 9.67}, "agreement": "They agree on its sign, and span 0.24 eV (2% of ωB97M-V's).", "of_which_eV": {"zero-point": 0.0, "spin–orbit": 0.0}}, "the_ion's_relaxation_from_the_neutral's_structure_in_ωB97M-V_eV": -1.04, "the_orbital_that_is_emptied_in_ωB97M-V": {"percent_on": {"Cl 3p": 99}, "rms_radius_Å": 2.6, "without_that_electron_it_is_a": "doublet"}}, "attachment": {"adiabatic_electron_affinity": {"eV": {"ωB97M-V": 0.29, "PBE0-D3(BJ)": 0.38, "r²SCAN-D4": 0.45, "B2GP-PLYP-D3(BJ)": 0.32}, "agreement": "They agree on its sign, and span 0.16 eV (55% of ωB97M-V's).", "of_which_eV": {"zero-point": 0.02, "spin–orbit": 0.0}}, "anion's_vertical_detachment_energy": {"eV": {"ωB97M-V": 1.02, "PBE0-D3(BJ)": 1.16, "r²SCAN-D4": 1.19, "B2GP-PLYP-D3(BJ)": 1.1}, "agreement": "They agree on its sign, and span 0.17 eV (17% of ωB97M-V's).", "of_which_eV": {"spin–orbit": 0.0}}, "the_extra_electron's_orbital_in_the_relaxed_anion_in_ωB97M-V": {"percent_on": {"Y 4d": 36, "Y 5s": 34, "beyond the free atoms' filled and partly filled shells": 23}, "rms_radius_Å": 2.3, "without_that_electron_it_is_a": "singlet"}, "notes": ["At the neutral's structure, YCl3(thf)⁻ isn't bound in these calculations, so no vertical affinity is given.", "With its dipole of 7.4 D in ωB97M-V, the neutral probably does hold an electron at its own structure, in a diffuse orbital, by up to a few tenths of an eV."]}, "breaking": {"a_threshold_is": "The least energy that an electron has to bring, for two parts at rest in their lowest forms. An ion can appear later than that, since no barrier or rate of breaking is calculated, and attachment happens only at the molecule's resonances, which aren't calculated either. A negative threshold means that the step gives out energy. To break a bond into neutrals or an ion pair, an electron usually has to excite the molecule first, which can take several eV more than the energy given. Only the breaks that are listed were calculated, and another, such as one within a ligand or the loss of H2 or HX, may need less.", "breaks": [{"parts": [{"species": "YCl2(thf)", "name": "dichloro(tetrahydrofuran)yttrium", "spins": {"YCl2(thf)": "doublet", "YCl2(thf)⁺": "singlet", "YCl2(thf)⁻": "singlet"}, "in_ωB97M-V_eV": {"adiabatic ionisation energy": 5.2, "adiabatic electron affinity, to YCl2(thf)⁻ (as loosely held pieces)": 0.58}, "notes": ["YCl2(thf)⁻ has 1 stretched or broken Y–O bond (5.25 Å). Without the long bond, its pieces are YCl2 (Hirshfeld charge -0.89) and C4H8O (Hirshfeld charge -0.11).", "In ωB97M-V a singlet form of YCl2(thf)⁻ with the neutral's bonds lies 0.04 eV lower at 0 K, and gives an affinity of 0.62 eV."]}, {"species": "Cl", "name": "chlorine atom", "spins": {"Cl": "doublet", "Cl⁺": "triplet", "Cl⁻": "singlet"}, "in_ωB97M-V_eV": {"adiabatic ionisation energy": 12.99, "adiabatic electron affinity": 3.59}}], "thresholds": [{"bond dissociation energy at 0 K": "YCl3(thf) → YCl2(thf) + Cl", "eV": {"ωB97M-V": 5.73, "PBE0-D3(BJ)": 5.6, "r²SCAN-D4": 5.63, "B2GP-PLYP-D3(BJ)": 5.7}, "agreement": "They agree on its sign, and span 0.13 eV (2% of ωB97M-V's).", "of_which_eV": {"zero-point": -0.04, "spin–orbit": -0.04}}, {"dissociative ionisation": "e⁻ + YCl3(thf) → YCl2(thf)⁺ + Cl + 2 e⁻", "eV": {"ωB97M-V": 10.93, "PBE0-D3(BJ)": 10.85, "r²SCAN-D4": 10.88, "B2GP-PLYP-D3(BJ)": 10.93}, "agreement": "They agree on its sign, and span 0.08 eV (1% of ωB97M-V's).", "of_which_eV": {"zero-point": -0.03, "spin–orbit": -0.04}, "dissociation_energy_of_YCl3(thf)⁺_into_these_in_ωB97M-V_eV": 1.24}, {"dissociative ionisation": "e⁻ + YCl3(thf) → YCl2(thf) + Cl⁺ + 2 e⁻", "eV": {"ωB97M-V": 18.72, "PBE0-D3(BJ)": 18.57, "r²SCAN-D4": 18.66, "B2GP-PLYP-D3(BJ)": 18.59}, "agreement": "They agree on its sign, and span 0.15 eV (1% of ωB97M-V's).", "of_which_eV": {"zero-point": -0.04, "spin–orbit": -0.01}, "dissociation_energy_of_YCl3(thf)⁺_into_these_in_ωB97M-V_eV": 9.02}, {"dissociative attachment": "e⁻ + YCl3(thf) → YCl2(thf)⁻ (as loosely held pieces) + Cl", "eV": {"ωB97M-V": 5.15, "PBE0-D3(BJ)": 5.16, "r²SCAN-D4": 5.42, "B2GP-PLYP-D3(BJ)": 5.2}, "agreement": "They agree on its sign, and span 0.27 eV (5% of ωB97M-V's).", "of_which_eV": {"zero-point": -0.07, "spin–orbit": -0.04}, "dissociation_energy_of_YCl3(thf)⁻_into_these_in_ωB97M-V_eV": 5.44}, {"dissociative attachment": "e⁻ + YCl3(thf) → YCl2(thf) + Cl⁻", "eV": {"ωB97M-V": 2.14, "PBE0-D3(BJ)": 2.08, "r²SCAN-D4": 2.06, "B2GP-PLYP-D3(BJ)": 2.2}, "agreement": "They agree on its sign, and span 0.14 eV (7% of ωB97M-V's).", "of_which_eV": {"zero-point": -0.04, "spin–orbit": 0.0}, "dissociation_energy_of_YCl3(thf)⁻_into_these_in_ωB97M-V_eV": 2.43}, {"ion pair": "e⁻ + YCl3(thf) → YCl2(thf)⁺ + Cl⁻ + e⁻", "eV": {"ωB97M-V": 7.34, "PBE0-D3(BJ)": 7.33, "r²SCAN-D4": 7.31, "B2GP-PLYP-D3(BJ)": 7.42}, "agreement": "They agree on its sign, and span 0.11 eV (1% of ωB97M-V's).", "of_which_eV": {"zero-point": -0.03, "spin–orbit": 0.0}}]}, {"parts": [{"species": "YCl3", "name": "yttrium trichloride", "spins": {"YCl3": "singlet", "YCl3⁺": "doublet", "YCl3⁻": "doublet"}, "in_ωB97M-V_eV": {"adiabatic ionisation energy": 10.6, "adiabatic electron affinity": 1.45}}, {"species": "THF", "name": "tetrahydrofuran", "spins": {"THF": "singlet", "THF⁺": "doublet"}, "in_ωB97M-V_eV": {"adiabatic ionisation energy": 9.22}, "notes": ["No form of THF⁻ was found that holds its electron and lies less than 1 eV above THF, in ωB97X-D3(BJ) and without zero-point energy."]}], "thresholds": [{"bond dissociation energy at 0 K": "YCl3(thf) → YCl3 + THF", "eV": {"ωB97M-V": 1.6, "PBE0-D3(BJ)": 1.55, "r²SCAN-D4": 1.56, "B2GP-PLYP-D3(BJ)": 1.7}, "agreement": "They agree on its sign, and span 0.15 eV (9% of ωB97M-V's).", "of_which_eV": {"zero-point": -0.06, "spin–orbit": 0.0}}, {"dissociative ionisation": "e⁻ + YCl3(thf) → YCl3⁺ + THF + 2 e⁻", "eV": {"ωB97M-V": 12.2, "PBE0-D3(BJ)": 11.95, "r²SCAN-D4": 11.88, "B2GP-PLYP-D3(BJ)": 12.31}, "agreement": "They agree on its sign, and span 0.43 eV (4% of ωB97M-V's).", "of_which_eV": {"zero-point": -0.05, "spin–orbit": 0.0}, "dissociation_energy_of_YCl3(thf)⁺_into_these_in_ωB97M-V_eV": 2.51}, {"dissociative ionisation": "e⁻ + YCl3(thf) → YCl3 + THF⁺ + 2 e⁻", "eV": {"ωB97M-V": 10.82, "PBE0-D3(BJ)": 10.6, "r²SCAN-D4": 10.47, "B2GP-PLYP-D3(BJ)": 11.03}, "agreement": "They agree on its sign, and span 0.56 eV (5% of ωB97M-V's).", "of_which_eV": {"zero-point": -0.15, "spin–orbit": 0.0}, "dissociation_energy_of_YCl3(thf)⁺_into_these_in_ωB97M-V_eV": 1.13}, {"dissociative attachment": "e⁻ + YCl3(thf) → YCl3⁻ + THF", "eV": {"ωB97M-V": 0.15, "PBE0-D3(BJ)": 0.0, "r²SCAN-D4": -0.03, "B2GP-PLYP-D3(BJ)": 0.18}, "agreement": "They leave its sign open, as one is within 0.05 eV of zero, and span 0.21 eV (140% of ωB97M-V's).", "of_which_eV": {"zero-point": -0.07, "spin–orbit": 0.0}, "dissociation_energy_of_YCl3(thf)⁻_into_these_in_ωB97M-V_eV": 0.43}, {"ion pair": "e⁻ + YCl3(thf) → YCl3⁻ + THF⁺ + e⁻", "eV": {"ωB97M-V": 9.37, "PBE0-D3(BJ)": 9.06, "r²SCAN-D4": 8.89, "B2GP-PLYP-D3(BJ)": 9.5}, "agreement": "They agree on its sign, and span 0.61 eV (7% of ωB97M-V's).", "of_which_eV": {"zero-point": -0.16, "spin–orbit": 0.0}}]}], "notes": ["In ωB97M-V the lowest dissociative ionisation here is e⁻ + YCl3(thf) → YCl3 + THF⁺ + 2 e⁻, at 10.82 eV. Another is lower in B2GP-PLYP-D3(BJ).", "In ωB97M-V the lowest dissociative attachment here is e⁻ + YCl3(thf) → YCl3⁻ + THF, at 0.15 eV. It's the lowest in the other methods too."]}, "structures": [{"species": "YCl3(thf)", "spin": "singlet", "in_ωB97X-D3(BJ)": {"parts": [{"part": "Y", "count": 1, "Hirshfeld_charge_e": 0.64}, {"part": "Cl", "count": 3, "distances_Å": {"Y–Cl": 2.465}, "Hirshfeld_charge_e": -0.32}, {"part": "thf", "count": 1, "distances_Å": {"Y–O": 2.261}, "Hirshfeld_charge_e": 0.33}], "angles_degrees": {"Cl–Y–Cl": [116, 120], "Cl–Y–O": [97, 98]}, "zero_point_energy_eV": 3.345, "atoms_Å": "Y 0.000 0.000 0.000; Cl -1.039 0.001 -2.235; Cl 1.329 -1.943 0.720; Cl -0.971 1.356 1.812; C 3.182 2.962 -1.423; C 3.807 2.434 -0.127; C 2.615 1.818 0.592; O 1.726 1.379 -0.482; C 2.190 1.866 -1.776; H 2.655 3.912 -1.241; H 3.918 3.124 -2.223; H 4.563 1.664 -0.348; H 4.285 3.219 0.476; H 2.862 0.937 1.203; H 2.057 2.544 1.202; H 1.308 2.198 -2.340; H 2.664 1.024 -2.304"}}, {"species": "YCl3(thf)⁺", "spin": "doublet", "⟨S²⟩_in_ωB97M-V": 0.76, "starts_relaxed": {"by the learned potential": 20, "by DFT": 2}, "in_ωB97X-D3(BJ)": {"parts": [{"part": "Y", "count": 1, "Hirshfeld_charge_e": 0.84, "Hirshfeld_spin": 0.01}, {"part": "Cl", "count": 2, "distances_Å": {"Y–Cl": 2.546}, "Hirshfeld_charge_e": -0.02, "Hirshfeld_spin": 0.5}, {"part": "Cl", "count": 1, "distances_Å": {"Y–Cl": 2.395}, "Hirshfeld_charge_e": -0.23, "Hirshfeld_spin": 0.0}, {"part": "thf", "count": 1, "distances_Å": {"Y–O": 2.211}, "Hirshfeld_charge_e": 0.44, "Hirshfeld_spin": 0.0}], "angles_degrees": {"Cl–Y–Cl": [62, 129, 130], "Cl–Y–O": [109, 110]}, "zero_point_energy_eV": 3.34, "atoms_Å": "Y 0.000 0.000 0.000; Cl -0.978 -0.997 -2.128; Cl 0.484 -1.071 2.087; Cl -2.177 0.986 -0.884; C 2.891 3.113 -1.506; C 3.853 2.278 -0.656; C 2.918 1.543 0.288; O 1.688 1.330 -0.518; C 1.739 2.154 -1.749; H 2.546 4.001 -0.953; H 3.337 3.453 -2.452; H 4.412 1.564 -1.281; H 4.580 2.890 -0.105; H 3.270 0.556 0.618; H 2.630 2.148 1.160; H 0.757 2.635 -1.865; H 1.925 1.469 -2.589"}}, {"species": "YCl3(thf)⁻", "spin": "doublet", "⟨S²⟩_in_ωB97M-V": 0.75, "starts_relaxed": {"by the learned potential": 20, "by DFT": 3}, "in_ωB97X-D3(BJ)": {"parts": [{"part": "Y", "count": 1, "Hirshfeld_charge_e": 0.16, "Hirshfeld_spin": 0.84}, {"part": "Cl", "count": 1, "distances_Å": {"Y–Cl": 2.542}, "Hirshfeld_charge_e": -0.39, "Hirshfeld_spin": 0.02}, {"part": "Cl", "count": 1, "distances_Å": {"Y–Cl": 2.561}, "Hirshfeld_charge_e": -0.38, "Hirshfeld_spin": 0.01}, {"part": "Cl", "count": 1, "distances_Å": {"Y–Cl": 2.518}, "Hirshfeld_charge_e": -0.41, "Hirshfeld_spin": 0.02}, {"part": "thf", "count": 1, "distances_Å": {"Y–O": 2.466}, "Hirshfeld_charge_e": 0.02, "Hirshfeld_spin": 0.11}], "angles_degrees": {"Cl–Y–Cl": [103, 121], "Cl–Y–O": [79, 81, 173]}, "zero_point_energy_eV": 3.327, "atoms_Å": "Y 0.000 0.000 0.000; Cl -1.149 0.621 -2.181; Cl 2.082 -1.491 0.003; Cl -1.712 -1.419 1.182; C 3.581 1.805 -2.305; C 4.055 1.530 -0.876; C 2.821 1.893 -0.061; O 1.698 1.548 -0.897; C 2.133 1.326 -2.258; H 3.627 2.884 -2.528; H 4.165 1.271 -3.071; H 4.278 0.460 -0.745; H 4.939 2.119 -0.584; H 2.731 1.337 0.882; H 2.766 2.975 0.158; H 1.447 1.868 -2.923; H 2.058 0.248 -2.474"}}], "notes_on_the_results": {"doubts": ["The methods disagree on the form of YCl2(thf)⁻: another is lower in r²SCAN-D4, by up to 0.14 eV."]}, "run_times": ["ωB97X-D3(BJ) relaxations of a neutral species, with its vibrations, and its single points in four functionals and with spin–orbit coupling, and its ions at that structure, its Hartree–Fock orbitals and its dipole in small fields, in PySCF, 2 runs (16 to 17 atoms): 1,871 to 3,188 s each on 8 vCPUs (AMD EPYC).", "search over the ions' shapes, conformers and spins, with the learned potential OrbMol-v2, 4 runs (4 to 17 atoms): 22 to 86 s each on 4 vCPUs (AMD EPYC).", "ωB97X-D3(BJ) relaxations of a cation, with its vibrations, and its single points in four functionals and with spin–orbit coupling, in PySCF, 2 runs (16 to 17 atoms): 1,676 to 2,241 s each on 8 vCPUs (AMD EPYC).", "ωB97X-D3(BJ) relaxations of an anion, with its vibrations, and its single points in four functionals and with spin–orbit coupling, in PySCF, 3 runs (16 to 17 atoms): 914 to 4,551 s each on 8 vCPUs (AMD EPYC, Intel Xeon).", "search over shapes, conformers and spins, with the learned potential OrbMol-v2 (16 atoms): 72 s on 4 vCPUs (AMD EPYC).", "ωB97X-D3(BJ) relaxations of a neutral species, with its vibrations, and its single points in four functionals and with spin–orbit coupling, and its ions at that structure, its Hartree–Fock orbitals and its dipole in small fields, in PySCF, 3 runs (1 to 13 atoms): 20 to 371 s each on 4 vCPUs (AMD EPYC).", "ωB97X-D3(BJ) relaxations of a cation, with its vibrations, and its single points in four functionals and with spin–orbit coupling, in PySCF, 3 runs (1 to 13 atoms): 14 to 342 s each on 4 vCPUs (AMD EPYC).", "ωB97X-D3(BJ) relaxations of an anion, with its vibrations, and its single points in four functionals and with spin–orbit coupling, in PySCF, 2 runs (1 to 4 atoms): 13 to 439 s each on 4 vCPUs (AMD EPYC).", "ωB97X-D3(BJ) relaxations of an anion, in PySCF (13 atoms): 40 s on 4 vCPUs (Intel Xeon)."]}